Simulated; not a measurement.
{"formula": "Sc3Ni4Zn4", "space_group": "Immm", "property": "Bader charges", "method": {"name": "r²SCAN, with Bader's analysis of the density", "program": "our DFT code", "known_error": "In our tests on over 100 crystals, our DFT code's and VASP's mean charges of an element differed by 0.01 e in the median, and by about 0.3 e at most, in perchlorates, where our DFT code's match a calculation with all the electrons."}, "notes": ["Sites are numbered by element in the order of the structure's list, and are given only where an element's atoms differ by 0.05 e or more.", "A Bader charge is not an oxidation state: in a salt it's usually smaller, and in an alloy it also counts how the atoms share the space.", "Our own script averages the atoms' charges, and gives any maximum of the density on a bond between two like atoms of a non-metal or metalloid to those atoms.", "Electrons between the atoms, as in an electride, count as an atom's unless the density has a maximum there."], "structure": {"cell": {"a": 3.767, "b": 6.881, "c": 12.804}, "sites": [["Sc", "2a", 0, 0, 0], ["Sc", "4j", 0.5, 0, 0.3764], ["Ni", "4h", 0, 0.1716, 0.5], ["Ni", "4i", 0, 0, 0.226], ["Zn", "8l", 0, 0.3077, 0.3294]], "relaxed_in": "r²SCAN", "starting_structure": "a calculated one from the Alexandria database"}, "values": {"mean_charges_e": {"Sc": 1.58, "Ni": -0.97, "Zn": -0.21}, "charges_of_unlike_sites_e": {"Ni1": -1.16, "Ni2": -0.78}, "mean_basin_volumes_Å3": {"Sc": 11.4, "Ni": 17.6, "Zn": 15.4}}, "ground_state": {"method": "r²SCAN", "program": "our DFT code", "energy_above_hull_meV_per_atom": 91, "magnetic_order": "none"}, "run_times": {"this_property": ["Our DFT code, r²SCAN single point with Bader charges (11 atoms, 540 k-points): 86 s on 4 vCPUs (Intel Xeon)."]}}